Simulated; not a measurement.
{"formula": "Li3CuTe2", "space_group": "Ibam", "property": "relaxed structure and formation energy", "method": {"name": "r²SCAN", "program": "dft", "known_error": "On compounds other than oxides and halides in our tests, it missed measured formation enthalpies by 0.06 eV per atom and volumes by 1.6% on average. Its competing phases and elements may have used any of our builds. Put on one zero, their energies agreed within 0.13 meV per atom in nine of ten, but about one magnetic run in fifty ended in another state."}, "notes": ["The values with spin–orbit coupling rest on a further run, with no atom moved. All the others leave it out.", "The hull is built from a list of measured and predicted phases of these elements, in the same method. Most of those were relaxed by a learned potential and then loosely by DFT, which in a few left the potential's cell as it was.", "In our tests the cohesive energies of 22 transition metals missed by 0.4 eV per atom on average, and a compound carries its elements' errors in proportion.", "A label such as Li1 counts that element's sites, in the structure's order.", "The formation energy is relative to bcc Li, fcc Cu and trigonal Te.", "r²SCAN puts Cu's and Ag's filled d levels too high, so such a compound's gap is typically 0.6 to 1.1 eV too narrow, and can close.", "With spin–orbit coupling a gap in r²SCAN is usually too narrow, so it needn't be nearer the real one than the gap without."], "values": {"formation_energy_eV_per_atom": -0.864, "energy_above_hull_meV_per_atom": 51, "cohesive_energy_eV_per_atom": 3.06, "band_gap_eV": 2.25, "gap_is_direct": false, "least_direct_gap_eV": 2.46, "density_g_per_cm3": 4.52, "volume_Å3_per_atom": 20.79, "magnetic_order": "none", "formation_energy_with_spin_orbit_eV_per_atom": -0.857, "band_gap_with_spin_orbit_eV": 2.09, "least_direct_gap_with_spin_orbit_eV": 2.3, "dimensions_of_bonding": 3, "is_polar": false, "nearest_neighbours_Å": {"Cu–Te": 2.7, "Li–Te": 2.74}, "neighbours": {"Li1": "4 Te at 2.74 Å, 2 Li at 2.79 Å and 2 Cu at 3.30 Å [LiTe₄ tetrahedron, angles 104 to 119°]", "Li2": "4 Te (1 at 2.85, 1 at 2.86 and 2 at 2.91 Å) and 2 Cu at 2.94 Å [LiTe₄, with angles of 96, 101, 114 and 147°]", "Cu": "4 Te at 2.70 Å, 2 Cu at 2.79 Å and 6 Li (4 at 2.94 and 2 at 3.30 Å) [CuTe₄ tetrahedron, angles 105 to 118°]", "Te": "2 Cu at 2.70 Å and 6 Li at 2.74 to 2.91 Å"}, "lowest_mixture_of_other_formulas": [{"formula": "Li2Te", "space_group": "Fm-3m", "share_of_atoms": 0.75, "formation_energy_eV_per_atom": -1.196, "structure_is_from": "the Materials Project"}, {"formula": "Cu7Te4", "space_group": "P-3m1", "share_of_atoms": 0.229, "formation_energy_eV_per_atom": -0.081, "structure_is_from": "OQMD"}, {"formula": "Cu", "share_of_atoms": 0.021}], "energy_above_that_mixture_meV_per_atom": 51}, "structure": {"cell": {"a": 6.605, "b": 13.517, "c": 5.588}, "sites": [["Li", "4a", 0, 0, 0.25], ["Li", "8j", 0.175, 0.3287, 0], ["Cu", "4b", 0.5, 0, 0.25], ["Te", "8j", 0.2453, 0.6217, 0]], "relaxed_in": "r²SCAN", "before_relaxation": {"source": "a calculated one from the Alexandria database", "space_group": "Ibam", "cell": {"a": 6.312, "b": 13.526, "c": 5.756}, "sites": [["Li", "4a", 0, 0, 0.25], ["Li", "8j", 0.2021, 0.3345, 0], ["Cu", "4b", 0.5, 0, 0.25], ["Te", "8j", 0.2492, 0.6248, 0]]}}, "notes_on_the_results": {"notes": ["DFT reaches this structure both by itself and after a learned potential has taken the relaxation's first steps. No distortion of lower symmetry was looked for, except any that an order of spins or orbitals brings, so the crystal may be unstable against one.", "Through its 4 Te, Li1 shares edges with 2 Li and 2 Cu, and corners with 16 Li (Li–Te–Li 75 to 138°) and 4 Cu. Through its 4 Te, Li2 shares edges with 4 Li and 2 Cu, and corners with 12 Li (Li–Te–Li 75 to 147°) and 4 Cu. Through its 4 Te, Cu shares edges with 6 Li and 2 Cu, and corners with 12 Li.", "Another structure of this formula, one built by analogy in space group P4_2/nmc, lies 4 meV per atom below the crystal, which counts as a tie, and its volume is about 4% smaller.", "No moments survive from a start with parallel spins.", "The band gap is indirect, from Γ to a point near k = (0.15, 0.63, 0). The least direct gap lies at Γ. Here k is in the reciprocal axes of the conventional cell."]}, "run_times": {"relaxation_and_ground_state": ["The learned potential PET-MAD, first guess at the structure, which DFT may not use (12 atoms): 15 s on 4 vCPUs (Intel Xeon).", "r²SCAN single point, 4 runs (12 atoms): from 9 s (32 k-points) to 19 s (147 k-points) on 4 vCPUs (Intel Xeon), summing to 58 s.", "r²SCAN relaxation, 2 runs (12 atoms, 6 steps): 20 s (48 k-points) and 20 s (32 k-points) on 4 vCPUs (Intel Xeon).", "r²SCAN single point with band energies, 3 runs (12 atoms, 48 k-points): from 11 s (bands at 35 k-points) to 16 s (bands at 63 k-points) on 4 vCPUs (Intel Xeon), summing to 39 s.", "r²SCAN+SOC single point with band energies, 2 runs (12 atoms, 32 k-points): 11 s (bands at 11 k-points) and 14 s (with a search for the band edges over many further k-points) on 16 vCPUs (Intel Xeon).", "Together these used 17 vCPU-minutes."]}}